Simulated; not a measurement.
{"material": "amorphous Al₂Zr₂O₇ on 4H-SiC", "family": "amorphous insulators on GaN and silicon carbide", "design": {"channel": "4H-SiC", "host": "Al", "guest": "Zr", "share": 0.5, "nitrogen": 0}, "what": "one periodic stack of amorphous Al₂Zr₂O₇ and 4H-SiC(0001), with two interfaces", "formula": "Al18Zr18C120H24O75Si120", "method": "Quenched from the melt with the learned potential PET-MAD, and partly relaxed in r²SCAN with the channel's inner planes held. The barriers use this stack's line-up, HSE06 edges for the channel, and dielectric-dependent PBE0 edges for the vibrating glass. The channel is two mirrored halves, whose backs are capped with hydrogen and face each other across a gap.", "check_against_measurements": {"summary": "Barriers for holes were compared with 18 photoemission values from three groups, mostly of simple oxides on GaN. A change of insulator within one group's values was 0.63 eV off, against 1.03 eV for predicting no change, but among the metal oxides alone it was hardly better than predicting no change. Barriers for electrons failed the same check (1.6 eV off, no better than no change), and oxynitrides, the interface's own dipole and the other properties are unchecked.", "properties": {"barrier for holes": {"bar": "missed, with an error in a change of 0.63 eV, where 0.5 was allowed and predicting no change gives 1.03", "least_change_taken_as_resolved": "0.65 eV"}}, "failed": {"barrier for electrons": "an error in a change of 1.63 eV, against a bar of 0.50 and 1.60 for predicting no change"}}, "known_limit": "Against 12 measured cases on GaN and SiC, ten of this method's conduction edges were within about 0.8 eV, as often high as low. MgO's was about 3 eV too low, and that of an oxide of Al and Ti 1.5 eV too high. So a change in the barrier for electrons between insulators was no better than predicting none.", "caveats": ["By our own rule, a cell is partly crystallised if its cations' strongest Bragg peak is over half a perfect crystal's. Glassy ones have 0.15 to 0.4 of it, and some lie between.", "The hybrid's gaps of these glasses can miss those of real films by about 2 eV either way. Silica's is 9.9 eV against a measured 8.9 (Afanas'ev and Stesmans, 2000), and MgO's barriers on GaN are 2.3 eV for holes and 0.1 for electrons, against a measured 1.2 and 2.8 (Supardan and colleagues, 2019)."], "against_photoemission": "This very pair wasn't compared. In the check's Al₂O₃ on 4H-SiC, the insulator's conduction edge over the channel's valence edge is 0.82 eV below one group's measured value, and the barrier for holes is 0.71 eV above one group's measured value. In the check's Al₂Hf₂O₇ on 4H-SiC, the insulator's conduction edge over the channel's valence edge is 0.24 eV below one group's measured value, and the barrier for holes is 1.01 eV above one group's measured value. This design may miss by another amount.", "quench_ps": 14.1, "partly_crystallised": false, "strongest_bragg_peak_of_the_cations": 0.295, "barriers_ev": {"electrons": 0.341, "holes": 2.856}, "r2scan_gap_at_one_k_point_ev": 2.175, "largest_force_left_ev_angstrom": 0.077, "structure_from_learned_potential": {"lattice_angstrom": [[9.228, 5.328, 0.0], [-9.228, 5.328, 0.0], [0.0, 0.0, 43.998]], "sites_fractional": [["Si", 0.9992, 0.5004, 0.6235], ["Si", 0.1638, 0.8288, 0.6228], ["Si", 0.9974, 0.9988, 0.6228], ["Si", 0.1644, 0.3294, 0.6246], ["Si", 0.3329, 0.6662, 0.6238], ["Si", 0.3296, 0.1633, 0.6229], ["Si", 0.5008, 0.498, 0.6237], ["Si", 0.6678, 0.8323, 0.6237], ["Si", 0.4979, 0.9983, 0.6232], ["Si", 0.6643, 0.3324, 0.6237], ["Si", 0.8292, 0.6644, 0.6218], ["Si", 0.8342, 0.1668, 0.6236], ["C", 0.1656, 0.6642, 0.6083], ["C", 0.3306, 0.997, 0.6087], ["C", 0.164, 0.1647, 0.6087], ["C", 0.332, 0.4974, 0.6104], ["C", 0.5006, 0.8325, 0.6091], ["C", 0.4982, 0.3304, 0.6089], ["C", 0.6646, 0.6648, 0.6081], ["C", 0.8329, 0.0012, 0.6086], ["C", 0.6667, 0.1664, 0.6098], ["C", 0.8313, 0.4983, 0.6087], ["C", 0.998, 0.832, 0.6088], ["C", 0.9998, 0.3336, 0.6095], ["Si", 0.1665, 0.6661, 0.5658], ["Si", 0.3327, 0.9992, 0.5658], ["Si", 0.166, 0.1664, 0.5659], ["Si", 0.3329, 0.4994, 0.5666], ["Si", 0.5001, 0.8331, 0.5662], ["Si", 0.4999, 0.3329, 0.566], ["Si", 0.666, 0.6663, 0.5657], ["Si", 0.8331, 0.0005, 0.5658], ["Si", 0.6668, 0.1666, 0.5662], ["Si", 0.8328, 0.4996, 0.5658], ["Si", 0.9998, 0.8333, 0.5657], ["Si", 0.0002, 0.3335, 0.5662], ["C", 0.1667, 0.5, 0.5514], ["C", 0.3333, 0.8333, 0.5514], ["C", 0.1667, 1.0, 0.5514], ["C", 0.3333, 0.3333, 0.5514], ["C", 0.5, 0.6667, 0.5514], ["C", 0.5, 0.1667, 0.5514], ["C", 0.6667, 0.5, 0.5514], ["C", 0.8333, 0.8333, 0.5514], ["C", 0.6667, 1.0, 0.5514], ["C", 0.8333, 0.3333, 0.5514], ["C", 0.0, 0.6667, 0.5514], ["C", 0.0, 0.1667, 0.5514], ["Si", 0.1667, 0.5, 0.5084], ["Si", 0.3333, 0.8333, 0.5084], ["Si", 0.1667, 1.0, 0.5084], ["Si", 0.3333, 0.3333, 0.5084], ["Si", 0.5, 0.6667, 0.5084], ["Si", 0.5, 0.1667, 0.5084], ["Si", 0.6667, 0.5, 0.5084], ["Si", 0.8333, 0.8333, 0.5084], ["Si", 0.6667, 1.0, 0.5084], ["Si", 0.8333, 0.3333, 0.5084], ["Si", 0.0, 0.6667, 0.5084], ["Si", 0.0, 0.1667, 0.5084], ["C", 0.1667, 0.6667, 0.4941], ["C", 0.3333, 0.0, 0.4941], ["C", 0.1667, 0.1667, 0.4941], ["C", 0.3333, 0.5, 0.4941], ["C", 0.5, 0.8333, 0.4941], ["C", 0.5, 0.3333, 0.4941], ["C", 0.6667, 0.6667, 0.4941], ["C", 0.8333, 0.0, 0.4941], ["C", 0.6667, 0.1667, 0.4941], ["C", 0.8333, 0.5, 0.4941], ["C", 0.0, 0.8333, 0.4941], ["C", 0.0, 0.3333, 0.4941], ["Si", 0.1667, 0.6667, 0.4512], ["Si", 0.3333, 0.0, 0.4512], ["Si", 0.1667, 0.1667, 0.4512], ["Si", 0.3333, 0.5, 0.4512], ["Si", 0.5, 0.8333, 0.4512], ["Si", 0.5, 0.3333, 0.4512], ["Si", 0.6667, 0.6667, 0.4512], ["Si", 0.8333, 0.0, 0.4512], ["Si", 0.6667, 0.1667, 0.4512], ["Si", 0.8333, 0.5, 0.4512], ["Si", 0.0, 0.8333, 0.4512], ["Si", 0.0, 0.3333, 0.4512], ["C", 1.0, 0.5, 0.437], ["C", 0.1667, 0.8333, 0.437], ["C", 0.0, 0.0, 0.437], ["C", 0.1667, 0.3333, 0.437], ["C", 0.3333, 0.6667, 0.437], ["C", 0.3333, 0.1667, 0.437], ["C", 0.5, 0.5, 0.437], ["C", 0.6667, 0.8333, 0.437], ["C", 0.5, 1.0, 0.437], ["C", 0.6667, 0.3333, 0.437], ["C", 0.8333, 0.6667, 0.437], ["C", 0.8333, 0.1667, 0.437], ["Si", 1.0, 0.5, 0.3939], ["Si", 0.1667, 0.8333, 0.3939], ["Si", 0.0, 0.0, 0.3939], ["Si", 0.1667, 0.3333, 0.3939], ["Si", 0.3333, 0.6667, 0.3939], ["Si", 0.3333, 0.1667, 0.3939], ["Si", 0.5, 0.5, 0.3939], ["Si", 0.6667, 0.8333, 0.3939], ["Si", 0.5, 1.0, 0.3939], ["Si", 0.6667, 0.3333, 0.3939], ["Si", 0.8333, 0.6667, 0.3939], ["Si", 0.8333, 0.1667, 0.3939], ["C", 0.1667, 0.6667, 0.3796], ["C", 0.3333, 0.0, 0.3796], ["C", 0.1667, 0.1667, 0.3796], ["C", 0.3333, 0.5, 0.3796], ["C", 0.5, 0.8333, 0.3796], ["C", 0.5, 0.3333, 0.3796], ["C", 0.6667, 0.6667, 0.3796], ["C", 0.8333, 0.0, 0.3796], ["C", 0.6667, 0.1667, 0.3796], ["C", 0.8333, 0.5, 0.3796], ["C", 0.0, 0.8333, 0.3796], ["C", 0.0, 0.3333, 0.3796], ["H", 0.1667, 0.6667, 0.3553], ["H", 0.3333, 0.0, 0.3553], ["H", 0.1667, 0.1667, 0.3553], ["H", 0.3333, 0.5, 0.3553], ["H", 0.5, 0.8333, 0.3553], ["H", 0.5, 0.3333, 0.3553], ["H", 0.6667, 0.6667, 0.3553], ["H", 0.8333, 0.0, 0.3553], ["H", 0.6667, 0.1667, 0.3553], ["H", 0.8333, 0.5, 0.3553], ["H", 0.0, 0.8333, 0.3553], ["H", 0.0, 0.3333, 0.3553], ["Si", 0.0039, 0.5057, 0.9999], ["Si", 0.1682, 0.8386, 0.9988], ["Si", 0.999, 0.9988, 0.9983], ["Si", 0.1678, 0.3403, 0.9995], ["Si", 0.3406, 0.6732, 0.9997], ["Si", 0.3337, 0.1713, 0.0002], ["Si", 0.4988, 0.5066, 0.0038], ["Si", 0.6696, 0.8415, 0.9995], ["Si", 0.4964, 0.0019, 0.0011], ["Si", 0.6686, 0.3328, 0.0013], ["Si", 0.8324, 0.6681, 0.0012], ["Si", 0.8342, 0.1741, 0.9982], ["C", 0.1715, 0.6732, 0.0132], ["C", 0.3319, 0.0042, 0.0146], ["C", 0.1655, 0.1698, 0.0128], ["C", 0.3318, 0.5037, 0.0155], ["C", 0.5028, 0.8386, 0.0148], ["C", 0.502, 0.3375, 0.0143], ["C", 0.6683, 0.6733, 0.015], ["C", 0.8367, 0.0067, 0.0129], ["C", 0.6661, 0.1668, 0.0145], ["C", 0.8345, 0.5018, 0.0144], ["C", 0.0005, 0.8343, 0.014], ["C", 0.0008, 0.337, 0.014], ["Si", 0.1677, 0.6681, 0.0566], ["Si", 0.3327, 0.0003, 0.0573], ["Si", 0.1658, 0.1669, 0.0565], ["Si", 0.3323, 0.5006, 0.0578], ["Si", 0.5005, 0.8342, 0.0573], ["Si", 0.5002, 0.3334, 0.0575], ["Si", 0.6673, 0.6686, 0.0577], ["Si", 0.8342, 0.0016, 0.0565], ["Si", 0.6669, 0.1664, 0.0573], ["Si", 0.8338, 0.5003, 0.0573], ["Si", 0.0004, 0.8336, 0.057], ["Si", 0.0, 0.3335, 0.0569], ["C", 0.1667, 0.5, 0.0714], ["C", 0.3333, 0.8333, 0.0714], ["C", 0.1667, 1.0, 0.0714], ["C", 0.3333, 0.3333, 0.0714], ["C", 0.5, 0.6667, 0.0714], ["C", 0.5, 0.1667, 0.0714], ["C", 0.6667, 0.5, 0.0714], ["C", 0.8333, 0.8333, 0.0714], ["C", 0.6667, 1.0, 0.0714], ["C", 0.8333, 0.3333, 0.0714], ["C", 0.0, 0.6667, 0.0714], ["C", 0.0, 0.1667, 0.0714], ["Si", 0.1667, 0.5, 0.1145], ["Si", 0.3333, 0.8333, 0.1145], ["Si", 0.1667, 1.0, 0.1145], ["Si", 0.3333, 0.3333, 0.1145], ["Si", 0.5, 0.6667, 0.1145], ["Si", 0.5, 0.1667, 0.1145], ["Si", 0.6667, 0.5, 0.1145], ["Si", 0.8333, 0.8333, 0.1145], ["Si", 0.6667, 1.0, 0.1145], ["Si", 0.8333, 0.3333, 0.1145], ["Si", 0.0, 0.6667, 0.1145], ["Si", 0.0, 0.1667, 0.1145], ["C", 0.1667, 0.6667, 0.1288], ["C", 0.3333, 0.0, 0.1288], ["C", 0.1667, 0.1667, 0.1288], ["C", 0.3333, 0.5, 0.1288], ["C", 0.5, 0.8333, 0.1288], ["C", 0.5, 0.3333, 0.1288], ["C", 0.6667, 0.6667, 0.1288], ["C", 0.8333, 0.0, 0.1288], ["C", 0.6667, 0.1667, 0.1288], ["C", 0.8333, 0.5, 0.1288], ["C", 0.0, 0.8333, 0.1288], ["C", 0.0, 0.3333, 0.1288], ["Si", 0.1667, 0.6667, 0.1717], ["Si", 0.3333, 0.0, 0.1717], ["Si", 0.1667, 0.1667, 0.1717], ["Si", 0.3333, 0.5, 0.1717], ["Si", 0.5, 0.8333, 0.1717], ["Si", 0.5, 0.3333, 0.1717], ["Si", 0.6667, 0.6667, 0.1717], ["Si", 0.8333, 0.0, 0.1717], ["Si", 0.6667, 0.1667, 0.1717], ["Si", 0.8333, 0.5, 0.1717], ["Si", 0.0, 0.8333, 0.1717], ["Si", 0.0, 0.3333, 0.1717], ["C", 1.0, 0.5, 0.1859], ["C", 0.1667, 0.8333, 0.1859], ["C", 0.0, 0.0, 0.1859], ["C", 0.1667, 0.3333, 0.1859], ["C", 0.3333, 0.6667, 0.1859], ["C", 0.3333, 0.1667, 0.1859], ["C", 0.5, 0.5, 0.1859], ["C", 0.6667, 0.8333, 0.1859], ["C", 0.5, 1.0, 0.1859], ["C", 0.6667, 0.3333, 0.1859], ["C", 0.8333, 0.6667, 0.1859], ["C", 0.8333, 0.1667, 0.1859], ["Si", 1.0, 0.5, 0.2289], ["Si", 0.1667, 0.8333, 0.2289], ["Si", 0.0, 0.0, 0.2289], ["Si", 0.1667, 0.3333, 0.2289], ["Si", 0.3333, 0.6667, 0.2289], ["Si", 0.3333, 0.1667, 0.2289], ["Si", 0.5, 0.5, 0.2289], ["Si", 0.6667, 0.8333, 0.2289], ["Si", 0.5, 1.0, 0.2289], ["Si", 0.6667, 0.3333, 0.2289], ["Si", 0.8333, 0.6667, 0.2289], ["Si", 0.8333, 0.1667, 0.2289], ["C", 0.1667, 0.6667, 0.2432], ["C", 0.3333, 0.0, 0.2432], ["C", 0.1667, 0.1667, 0.2432], ["C", 0.3333, 0.5, 0.2432], ["C", 0.5, 0.8333, 0.2432], ["C", 0.5, 0.3333, 0.2432], ["C", 0.6667, 0.6667, 0.2432], ["C", 0.8333, 0.0, 0.2432], ["C", 0.6667, 0.1667, 0.2432], ["C", 0.8333, 0.5, 0.2432], ["C", 0.0, 0.8333, 0.2432], ["C", 0.0, 0.3333, 0.2432], ["H", 0.1667, 0.6667, 0.2676], ["H", 0.3333, 0.0, 0.2676], ["H", 0.1667, 0.1667, 0.2676], ["H", 0.3333, 0.5, 0.2676], ["H", 0.5, 0.8333, 0.2676], ["H", 0.5, 0.3333, 0.2676], ["H", 0.6667, 0.6667, 0.2676], ["H", 0.8333, 0.0, 0.2676], ["H", 0.6667, 0.1667, 0.2676], ["H", 0.8333, 0.5, 0.2676], ["H", 0.0, 0.8333, 0.2676], ["H", 0.0, 0.3333, 0.2676], ["O", 0.5951, 0.2606, 0.8522], ["O", 0.502, 0.7022, 0.9109], ["O", 0.9427, 0.3779, 0.9109], ["O", 0.4803, 0.8289, 0.7192], ["Zr", 0.5469, 0.8972, 0.9337], ["O", 0.8149, 0.6577, 0.9638], ["Al", 0.2969, 0.6094, 0.8307], ["Zr", 0.6475, 0.8249, 0.7344], ["O", 0.3333, 0.6799, 0.6606], ["O", 0.5243, 0.68, 0.7712], ["O", 0.6688, 0.486, 0.7486], ["Al", 0.1468, 0.6325, 0.7485], ["O", 0.4683, 0.3087, 0.7129], ["O", 0.9817, 0.9927, 0.6606], ["O", 0.634, 0.5187, 0.8601], ["Zr", 0.1369, 0.2566, 0.8262], ["Al", 0.3602, 0.5176, 0.7733], ["O", 0.6224, 0.9792, 0.8434], ["O", 0.0638, 0.1959, 0.7806], ["Zr", 0.644, 0.495, 0.6936], ["O", 0.5346, 0.9713, 0.7768], ["Al", 0.8278, 0.5673, 0.7701], ["O", 0.777, 0.2333, 0.7812], ["O", 0.3691, 0.6783, 0.9629], ["O", 0.9836, 0.6953, 0.9092], ["O", 0.7653, 0.9339, 0.7769], ["Al", 0.3336, 0.6687, 0.8889], ["O", 0.8327, 0.9022, 0.8892], ["O", 0.1639, 0.1349, 0.7195], ["O", 0.1393, 0.701, 0.7128], ["Al", 0.3835, 0.5405, 0.9381], ["O", 0.1797, 0.3676, 0.9621], ["O", 0.3067, 0.9928, 0.7132], ["O", 0.4931, 0.5127, 0.9665], ["Zr", 0.112, 0.8821, 0.7353], ["O", 0.969, 0.8064, 0.7033], ["O", 0.7168, 0.657, 0.9122], ["O", 0.6794, 0.6891, 0.7091], ["O", 0.7761, 0.5208, 0.8067], ["Al", 0.9938, 0.6631, 0.6822], ["O", 0.1536, 0.8083, 0.66], ["O", 0.1743, 0.8572, 0.9614], ["O", 0.3338, 0.1724, 0.9627], ["O", 0.7341, 0.7925, 0.8282], ["O", 0.9675, 0.5227, 0.7622], ["Al", 0.0073, 0.3932, 0.8602], ["Al", 0.7306, 0.4391, 0.8404], ["O", 0.2363, 0.5249, 0.9156], ["Al", 0.6232, 0.1446, 0.7594], ["O", 0.3526, 0.9932, 0.8364], ["Al", 0.3251, 0.1526, 0.6973], ["Zr", 0.6365, 0.4843, 0.9394], ["O", 0.8312, 0.1948, 0.9614], ["O", 0.2092, 0.5146, 0.7569], ["O", 0.6889, 0.8329, 0.6598], ["Zr", 0.6492, 0.7105, 0.8727], ["Zr", 0.4608, 0.3198, 0.8766], ["O", 0.3552, 0.7637, 0.8092], ["Al", 0.8972, 0.5151, 0.8989], ["Al", 0.1934, 0.1831, 0.7584], ["O", 0.6522, 0.0906, 0.9106], ["Zr", 0.0035, 0.1595, 0.691], ["O", 0.4533, 0.6783, 0.8551], ["Al", 0.5054, 0.3326, 0.7524], ["Al", 0.9979, 0.051, 0.8757], ["O", 0.4829, 0.1785, 0.7717], ["Zr", 0.3466, 0.9634, 0.7928], ["Zr", 0.5098, 0.0449, 0.8676], ["O", 0.832, 0.668, 0.6599], ["O", 0.3185, 0.1576, 0.6594], ["O", 0.487, 0.9952, 0.6602], ["O", 0.5179, 0.4952, 0.6604], ["O", 0.8438, 0.5126, 0.7046], ["O", 0.3017, 0.4694, 0.8114], ["O", 0.6705, 0.3379, 0.6616], ["O", 0.0102, 0.5074, 0.9632], ["O", 0.3847, 0.855, 0.8977], ["Zr", 0.5799, 0.8492, 0.8076], ["O", 0.8386, 0.9695, 0.7115], ["O", 0.4816, 0.9943, 0.9637], ["Zr", 0.913, 0.8211, 0.9266], ["O", 0.0247, 0.2318, 0.8684], ["O", 0.8466, 0.1795, 0.6621], ["O", 0.6717, 0.8558, 0.9623], ["O", 0.0212, 0.363, 0.8199], ["Zr", 0.2615, 0.0237, 0.9314], ["Zr", 0.3512, 0.8379, 0.6874], ["O", 0.1785, 0.026, 0.7754], ["O", 0.6667, 0.1924, 0.7219], ["O", 0.2007, 0.7976, 0.7667], ["O", 0.4467, 0.4252, 0.9141], ["O", 0.7149, 0.3907, 0.9105], ["O", 0.9933, 0.9747, 0.9615], ["O", 0.1798, 0.5647, 0.8618], ["O", 0.1457, 0.305, 0.6616], ["O", 0.6706, 0.3288, 0.9636], ["O", 0.9202, 0.7652, 0.7689], ["Al", 0.0827, 0.4307, 0.9389], ["O", 0.0221, 0.0282, 0.8354], ["Zr", 0.902, 0.8963, 0.7992], ["Zr", 0.8135, 0.3162, 0.6924], ["Zr", 0.9732, 0.3346, 0.7706], ["O", 0.8872, 0.465, 0.8605], ["O", 0.0997, 0.0145, 0.9045], ["O", 0.989, 0.5063, 0.6609], ["O", 0.2929, 0.2688, 0.8527], ["Al", 0.8297, 0.8319, 0.6824], ["Al", 0.7553, 0.257, 0.9322], ["O", 0.9651, 0.2869, 0.7214], ["O", 0.4139, 0.1334, 0.8997], ["O", 0.3548, 0.3505, 0.7641]]}, "structure_after_r2scan": {"lattice_angstrom": [[9.228, 5.328, 0.0], [-9.228, 5.328, 0.0], [0.0, 0.0, 43.998]], "sites_fractional": [["Si", 0.998, 0.4983, 0.623], ["Si", 0.1625, 0.8267, 0.6225], ["Si", 0.9962, 0.9965, 0.6223], ["Si", 0.1629, 0.3271, 0.6241], ["Si", 0.3314, 0.6641, 0.6231], ["Si", 0.3284, 0.1612, 0.6227], ["Si", 0.4998, 0.4963, 0.6234], ["Si", 0.6669, 0.8301, 0.6233], ["Si", 0.4964, 0.9958, 0.6229], ["Si", 0.6631, 0.3305, 0.6231], ["Si", 0.8283, 0.6625, 0.6213], ["Si", 0.833, 0.1649, 0.6231], ["C", 0.1645, 0.6624, 0.6081], ["C", 0.3295, 0.9953, 0.6087], ["C", 0.1633, 0.1628, 0.6086], ["C", 0.331, 0.4956, 0.6104], ["C", 0.4997, 0.8306, 0.609], ["C", 0.4968, 0.3285, 0.6088], ["C", 0.6636, 0.663, 0.6079], ["C", 0.8318, 0.9993, 0.6084], ["C", 0.6652, 0.1643, 0.6098], ["C", 0.8303, 0.4966, 0.6085], ["C", 0.9972, 0.8303, 0.6087], ["C", 0.9989, 0.3319, 0.6093], ["Si", 0.1663, 0.6658, 0.5656], ["Si", 0.3324, 0.9988, 0.5658], ["Si", 0.1658, 0.166, 0.5658], ["Si", 0.3327, 0.499, 0.5664], ["Si", 0.5001, 0.8328, 0.566], ["Si", 0.4996, 0.3325, 0.5659], ["Si", 0.6658, 0.6659, 0.5655], ["Si", 0.833, 0.0002, 0.5657], ["Si", 0.6665, 0.1662, 0.5661], ["Si", 0.8326, 0.4993, 0.5656], ["Si", 0.9997, 0.8331, 0.5656], ["Si", 0.0001, 0.3332, 0.566], ["C", 0.1667, 0.5, 0.5514], ["C", 0.3333, 0.8333, 0.5514], ["C", 0.1667, 1.0, 0.5514], ["C", 0.3333, 0.3333, 0.5514], ["C", 0.5, 0.6667, 0.5514], ["C", 0.5, 0.1667, 0.5514], ["C", 0.6667, 0.5, 0.5514], ["C", 0.8333, 0.8333, 0.5514], ["C", 0.6667, 1.0, 0.5514], ["C", 0.8333, 0.3333, 0.5514], ["C", 0.0, 0.6667, 0.5514], ["C", 0.0, 0.1667, 0.5514], ["Si", 0.1667, 0.5, 0.5084], ["Si", 0.3333, 0.8333, 0.5084], ["Si", 0.1667, 1.0, 0.5084], ["Si", 0.3333, 0.3333, 0.5084], ["Si", 0.5, 0.6667, 0.5084], ["Si", 0.5, 0.1667, 0.5084], ["Si", 0.6667, 0.5, 0.5084], ["Si", 0.8333, 0.8333, 0.5084], ["Si", 0.6667, 1.0, 0.5084], ["Si", 0.8333, 0.3333, 0.5084], ["Si", 0.0, 0.6667, 0.5084], ["Si", 0.0, 0.1667, 0.5084], ["C", 0.1667, 0.6667, 0.4941], ["C", 0.3333, 0.0, 0.4941], ["C", 0.1667, 0.1667, 0.4941], ["C", 0.3333, 0.5, 0.4941], ["C", 0.5, 0.8333, 0.4941], ["C", 0.5, 0.3333, 0.4941], ["C", 0.6667, 0.6667, 0.4941], ["C", 0.8333, 0.0, 0.4941], ["C", 0.6667, 0.1667, 0.4941], ["C", 0.8333, 0.5, 0.4941], ["C", 0.0, 0.8333, 0.4941], ["C", 0.0, 0.3333, 0.4941], ["Si", 0.1667, 0.6667, 0.4512], ["Si", 0.3333, 0.0, 0.4512], ["Si", 0.1667, 0.1667, 0.4512], ["Si", 0.3333, 0.5, 0.4512], ["Si", 0.5, 0.8333, 0.4512], ["Si", 0.5, 0.3333, 0.4512], ["Si", 0.6667, 0.6667, 0.4512], ["Si", 0.8333, 0.0, 0.4512], ["Si", 0.6667, 0.1667, 0.4512], ["Si", 0.8333, 0.5, 0.4512], ["Si", 0.0, 0.8333, 0.4512], ["Si", 0.0, 0.3333, 0.4512], ["C", 1.0, 0.5, 0.437], ["C", 0.1667, 0.8333, 0.437], ["C", 0.0, 0.0, 0.437], ["C", 0.1667, 0.3333, 0.437], ["C", 0.3333, 0.6667, 0.437], ["C", 0.3333, 0.1667, 0.437], ["C", 0.5, 0.5, 0.437], ["C", 0.6667, 0.8333, 0.437], ["C", 0.5, 1.0, 0.437], ["C", 0.6667, 0.3333, 0.437], ["C", 0.8333, 0.6667, 0.437], ["C", 0.8333, 0.1667, 0.437], ["Si", 1.0, 0.5, 0.3939], ["Si", 0.1667, 0.8333, 0.3939], ["Si", 0.0, 0.0, 0.3939], ["Si", 0.1667, 0.3333, 0.3939], ["Si", 0.3333, 0.6667, 0.3939], ["Si", 0.3333, 0.1667, 0.3939], ["Si", 0.5, 0.5, 0.3939], ["Si", 0.6667, 0.8333, 0.3939], ["Si", 0.5, 1.0, 0.3939], ["Si", 0.6667, 0.3333, 0.3939], ["Si", 0.8333, 0.6667, 0.3939], ["Si", 0.8333, 0.1667, 0.3939], ["C", 0.1667, 0.6667, 0.3796], ["C", 0.3333, 0.0, 0.3796], ["C", 0.1667, 0.1667, 0.3796], ["C", 0.3333, 0.5, 0.3796], ["C", 0.5, 0.8333, 0.3796], ["C", 0.5, 0.3333, 0.3796], ["C", 0.6667, 0.6667, 0.3796], ["C", 0.8333, 0.0, 0.3796], ["C", 0.6667, 0.1667, 0.3796], ["C", 0.8333, 0.5, 0.3796], ["C", 0.0, 0.8333, 0.3796], ["C", 0.0, 0.3333, 0.3796], ["H", 0.1667, 0.6667, 0.3553], ["H", 0.3333, 0.0, 0.3553], ["H", 0.1667, 0.1667, 0.3553], ["H", 0.3333, 0.5, 0.3553], ["H", 0.5, 0.8333, 0.3553], ["H", 0.5, 0.3333, 0.3553], ["H", 0.6667, 0.6667, 0.3553], ["H", 0.8333, 0.0, 0.3553], ["H", 0.6667, 0.1667, 0.3553], ["H", 0.8333, 0.5, 0.3553], ["H", 0.0, 0.8333, 0.3553], ["H", 0.0, 0.3333, 0.3553], ["Si", 0.0046, 0.5049, 0.9998], ["Si", 0.1701, 0.8375, 0.9986], ["Si", 0.0026, 0.9982, 0.9977], ["Si", 0.1686, 0.3386, 0.9998], ["Si", 0.3403, 0.6716, 0.9996], ["Si", 0.3359, 0.1716, 0.0006], ["Si", 0.4989, 0.5051, 0.0037], ["Si", 0.6707, 0.8396, 0.9986], ["Si", 0.4986, 0.0005, 0.001], ["Si", 0.6696, 0.3311, 0.0013], ["Si", 0.8317, 0.6659, 0.0008], ["Si", 0.8363, 0.1735, 0.9978], ["C", 0.1721, 0.6721, 0.0131], ["C", 0.3338, 0.0036, 0.0144], ["C", 0.1668, 0.1688, 0.0129], ["C", 0.3322, 0.5025, 0.0155], ["C", 0.5039, 0.8366, 0.0145], ["C", 0.5037, 0.3372, 0.0144], ["C", 0.6684, 0.6719, 0.0147], ["C", 0.8385, 0.0054, 0.012], ["C", 0.668, 0.1657, 0.0144], ["C", 0.8352, 0.5009, 0.0142], ["C", 0.0008, 0.8325, 0.0135], ["C", 0.0017, 0.3362, 0.014], ["Si", 0.1679, 0.668, 0.0566], ["Si", 0.3329, 0.0001, 0.0572], ["Si", 0.1658, 0.1666, 0.0566], ["Si", 0.3323, 0.5005, 0.0578], ["Si", 0.5008, 0.8336, 0.0572], ["Si", 0.5006, 0.3335, 0.0576], ["Si", 0.6673, 0.6685, 0.0575], ["Si", 0.8345, 0.0012, 0.0562], ["Si", 0.6672, 0.1661, 0.0572], ["Si", 0.8339, 0.5001, 0.0572], ["Si", 0.0003, 0.8331, 0.0568], ["Si", 0.0001, 0.3333, 0.0569], ["C", 0.1667, 0.5, 0.0714], ["C", 0.3333, 0.8333, 0.0714], ["C", 0.1667, 1.0, 0.0714], ["C", 0.3333, 0.3333, 0.0714], ["C", 0.5, 0.6667, 0.0714], ["C", 0.5, 0.1667, 0.0714], ["C", 0.6667, 0.5, 0.0714], ["C", 0.8333, 0.8333, 0.0714], ["C", 0.6667, 1.0, 0.0714], ["C", 0.8333, 0.3333, 0.0714], ["C", 0.0, 0.6667, 0.0714], ["C", 0.0, 0.1667, 0.0714], ["Si", 0.1667, 0.5, 0.1145], ["Si", 0.3333, 0.8333, 0.1145], ["Si", 0.1667, 1.0, 0.1145], ["Si", 0.3333, 0.3333, 0.1145], ["Si", 0.5, 0.6667, 0.1145], ["Si", 0.5, 0.1667, 0.1145], ["Si", 0.6667, 0.5, 0.1145], ["Si", 0.8333, 0.8333, 0.1145], ["Si", 0.6667, 1.0, 0.1145], ["Si", 0.8333, 0.3333, 0.1145], ["Si", 0.0, 0.6667, 0.1145], ["Si", 0.0, 0.1667, 0.1145], ["C", 0.1667, 0.6667, 0.1288], ["C", 0.3333, 0.0, 0.1288], ["C", 0.1667, 0.1667, 0.1288], ["C", 0.3333, 0.5, 0.1288], ["C", 0.5, 0.8333, 0.1288], ["C", 0.5, 0.3333, 0.1288], ["C", 0.6667, 0.6667, 0.1288], ["C", 0.8333, 0.0, 0.1288], ["C", 0.6667, 0.1667, 0.1288], ["C", 0.8333, 0.5, 0.1288], ["C", 0.0, 0.8333, 0.1288], ["C", 0.0, 0.3333, 0.1288], ["Si", 0.1667, 0.6667, 0.1717], ["Si", 0.3333, 0.0, 0.1717], ["Si", 0.1667, 0.1667, 0.1717], ["Si", 0.3333, 0.5, 0.1717], ["Si", 0.5, 0.8333, 0.1717], ["Si", 0.5, 0.3333, 0.1717], ["Si", 0.6667, 0.6667, 0.1717], ["Si", 0.8333, 0.0, 0.1717], ["Si", 0.6667, 0.1667, 0.1717], ["Si", 0.8333, 0.5, 0.1717], ["Si", 0.0, 0.8333, 0.1717], ["Si", 0.0, 0.3333, 0.1717], ["C", 1.0, 0.5, 0.1859], ["C", 0.1667, 0.8333, 0.1859], ["C", 0.0, 0.0, 0.1859], ["C", 0.1667, 0.3333, 0.1859], ["C", 0.3333, 0.6667, 0.1859], ["C", 0.3333, 0.1667, 0.1859], ["C", 0.5, 0.5, 0.1859], ["C", 0.6667, 0.8333, 0.1859], ["C", 0.5, 1.0, 0.1859], ["C", 0.6667, 0.3333, 0.1859], ["C", 0.8333, 0.6667, 0.1859], ["C", 0.8333, 0.1667, 0.1859], ["Si", 1.0, 0.5, 0.2289], ["Si", 0.1667, 0.8333, 0.2289], ["Si", 0.0, 0.0, 0.2289], ["Si", 0.1667, 0.3333, 0.2289], ["Si", 0.3333, 0.6667, 0.2289], ["Si", 0.3333, 0.1667, 0.2289], ["Si", 0.5, 0.5, 0.2289], ["Si", 0.6667, 0.8333, 0.2289], ["Si", 0.5, 1.0, 0.2289], ["Si", 0.6667, 0.3333, 0.2289], ["Si", 0.8333, 0.6667, 0.2289], ["Si", 0.8333, 0.1667, 0.2289], ["C", 0.1667, 0.6667, 0.2432], ["C", 0.3333, 0.0, 0.2432], ["C", 0.1667, 0.1667, 0.2432], ["C", 0.3333, 0.5, 0.2432], ["C", 0.5, 0.8333, 0.2432], ["C", 0.5, 0.3333, 0.2432], ["C", 0.6667, 0.6667, 0.2432], ["C", 0.8333, 0.0, 0.2432], ["C", 0.6667, 0.1667, 0.2432], ["C", 0.8333, 0.5, 0.2432], ["C", 0.0, 0.8333, 0.2432], ["C", 0.0, 0.3333, 0.2432], ["H", 0.1667, 0.6667, 0.2676], ["H", 0.3333, 0.0, 0.2676], ["H", 0.1667, 0.1667, 0.2676], ["H", 0.3333, 0.5, 0.2676], ["H", 0.5, 0.8333, 0.2676], ["H", 0.5, 0.3333, 0.2676], ["H", 0.6667, 0.6667, 0.2676], ["H", 0.8333, 0.0, 0.2676], ["H", 0.6667, 0.1667, 0.2676], ["H", 0.8333, 0.5, 0.2676], ["H", 0.0, 0.8333, 0.2676], ["H", 0.0, 0.3333, 0.2676], ["O", 0.5822, 0.2439, 0.853], ["O", 0.489, 0.6813, 0.911], ["O", 0.9308, 0.3692, 0.9111], ["O", 0.4771, 0.8205, 0.7185], ["Zr", 0.5351, 0.8815, 0.9337], ["O", 0.8088, 0.6527, 0.9633], ["Al", 0.2865, 0.5972, 0.8301], ["Zr", 0.6444, 0.8173, 0.734], ["O", 0.3293, 0.6752, 0.6601], ["O", 0.5186, 0.6703, 0.7707], ["O", 0.666, 0.4775, 0.748], ["Al", 0.1431, 0.6227, 0.7478], ["O", 0.4644, 0.302, 0.7125], ["O", 0.9795, 0.9889, 0.6603], ["O", 0.6196, 0.5018, 0.8594], ["Zr", 0.127, 0.2458, 0.826], ["Al", 0.355, 0.5071, 0.7728], ["O", 0.6114, 0.9669, 0.843], ["O", 0.0621, 0.1891, 0.78], ["Zr", 0.6395, 0.488, 0.693], ["O", 0.5296, 0.9606, 0.7759], ["Al", 0.8227, 0.5547, 0.7702], ["O", 0.7736, 0.2185, 0.7793], ["O", 0.3659, 0.6741, 0.9625], ["O", 0.9681, 0.6881, 0.9082], ["O", 0.7612, 0.9214, 0.777], ["Al", 0.324, 0.6504, 0.8887], ["O", 0.8109, 0.8884, 0.8887], ["O", 0.1606, 0.1288, 0.719], ["O", 0.134, 0.6933, 0.7123], ["Al", 0.3675, 0.5237, 0.9391], ["O", 0.1792, 0.3639, 0.962], ["O", 0.3019, 0.9857, 0.7128], ["O", 0.4885, 0.5082, 0.9663], ["Zr", 0.1095, 0.8736, 0.7352], ["O", 0.9668, 0.8022, 0.7031], ["O", 0.7051, 0.6408, 0.9114], ["O", 0.6777, 0.6833, 0.7087], ["O", 0.7639, 0.4992, 0.8062], ["Al", 0.9906, 0.658, 0.6817], ["O", 0.1508, 0.8044, 0.6598], ["O", 0.1797, 0.8562, 0.961], ["O", 0.338, 0.1789, 0.9632], ["O", 0.7198, 0.7738, 0.828], ["O", 0.964, 0.513, 0.7619], ["Al", 0.9968, 0.3837, 0.8593], ["Al", 0.7158, 0.4217, 0.8405], ["O", 0.2228, 0.5098, 0.9156], ["Al", 0.618, 0.133, 0.7581], ["O", 0.343, 0.9803, 0.8358], ["Al", 0.3209, 0.1457, 0.6969], ["Zr", 0.627, 0.4732, 0.9397], ["O", 0.8388, 0.1972, 0.9606], ["O", 0.2051, 0.5041, 0.7556], ["O", 0.6875, 0.8287, 0.6594], ["Zr", 0.6339, 0.6925, 0.8724], ["Zr", 0.4469, 0.3013, 0.8773], ["O", 0.3489, 0.7522, 0.8085], ["Al", 0.8848, 0.5053, 0.8988], ["Al", 0.1909, 0.1746, 0.7582], ["O", 0.6419, 0.079, 0.9109], ["Zr", 0.0022, 0.155, 0.6903], ["O", 0.4409, 0.6616, 0.8548], ["Al", 0.503, 0.3243, 0.7519], ["Al", 0.9751, 0.0391, 0.8751], ["O", 0.4792, 0.1682, 0.7706], ["Zr", 0.3415, 0.9541, 0.7923], ["Zr", 0.4953, 0.0261, 0.8682], ["O", 0.8306, 0.6649, 0.6596], ["O", 0.316, 0.1538, 0.6591], ["O", 0.4841, 0.9895, 0.6599], ["O", 0.5156, 0.4926, 0.6602], ["O", 0.841, 0.5072, 0.7041], ["O", 0.2927, 0.4583, 0.8105], ["O", 0.6682, 0.335, 0.6611], ["O", 0.0109, 0.5068, 0.9631], ["O", 0.382, 0.8381, 0.8962], ["Zr", 0.5721, 0.838, 0.8071], ["O", 0.8341, 0.9641, 0.711], ["O", 0.4888, 0.9907, 0.9639], ["Zr", 0.8956, 0.8113, 0.9259], ["O", 0.0095, 0.2213, 0.8678], ["O", 0.8444, 0.1759, 0.6616], ["O", 0.6745, 0.8503, 0.961], ["O", 0.0141, 0.3544, 0.8191], ["Zr", 0.2349, 0.0253, 0.9336], ["Zr", 0.3485, 0.8322, 0.6868], ["O", 0.1772, 0.0171, 0.7746], ["O", 0.6601, 0.1847, 0.7206], ["O", 0.1989, 0.7883, 0.7659], ["O", 0.4343, 0.4072, 0.9148], ["O", 0.7018, 0.3784, 0.9099], ["O", 0.011, 0.9793, 0.9604], ["O", 0.1702, 0.5519, 0.8614], ["O", 0.1426, 0.3007, 0.6613], ["O", 0.669, 0.323, 0.9635], ["O", 0.9159, 0.752, 0.7693], ["Al", 0.069, 0.4158, 0.9394], ["O", 0.0062, 0.0169, 0.8353], ["Zr", 0.8899, 0.8763, 0.8001], ["Zr", 0.8102, 0.311, 0.6918], ["Zr", 0.97, 0.324, 0.7693], ["O", 0.8765, 0.4547, 0.8603], ["O", 0.0754, 0.0036, 0.9033], ["O", 0.9865, 0.5025, 0.6604], ["O", 0.2845, 0.2601, 0.8521], ["Al", 0.8265, 0.8269, 0.6821], ["Al", 0.7458, 0.2459, 0.9322], ["O", 0.9605, 0.2807, 0.7207], ["O", 0.3856, 0.1097, 0.8998], ["O", 0.3525, 0.3416, 0.7636]]}, "definitions": "The barrier for holes is the channel's valence edge less the insulator's, and that for electrons is the insulator's conduction edge less the channel's. By our own rule, the glass's valence edge passes over one filled level for every 20 anions, which in oxides usually puts it 0.2 to 0.7 eV under the highest, and with nitrogen can put it further. Its conduction edge passes over up to as many empty levels that are spread over fewer than ten atoms.", "run_times": ["r²SCAN and HSE06 on the channel's crystal (8 atoms): 8 s on 16 vCPUs (Intel Xeon).", "melt, quench and vibrations of the glass with PET-MAD, 6 runs (110 atoms): 1,083 to 4,447 s each on 4 vCPUs (AMD EPYC, Intel Xeon).", "r²SCAN relaxation of the glass in the DFT code, 6 runs (110 atoms): 102 to 348 s each on 16 vCPUs (AMD EPYC, Intel Xeon).", "levels of the glass in the DFT code, once with HSE06 and twice with dielectric-dependent PBE0, 6 runs (110 atoms): 188 to 1,112 s each on 16 vCPUs (AMD EPYC, Intel Xeon).", "melt and quench of the insulator on the channel with PET-MAD, 10 runs (279 atoms): 1,060 to 5,962 s each on 16 vCPUs (AMD EPYC, Intel Xeon).", "r²SCAN relaxation of the stack in the DFT code, 10 runs (375 atoms): 129 to 354 s each on 16 vCPUs (AMD EPYC, Intel Xeon)."]}